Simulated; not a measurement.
{"formula": "Zn2TiO4", "space_group": "P4_322", "property": "point defect", "of": {"defect": "F on O's site", "site": ["O", "8d", 0.0244, 0.2646, 0.2503]}, "method": {"name": "HSE06 supercell at one k-point, with the atoms held where r²SCAN left them after a search in PBEsol, and corrected for its size", "program": "VASP 6.6.1, with our DFT code for the band gap and the permittivities, and pydefect 0.10.1 for the correction", "known_error": "Twenty donors' levels were 0.13 eV from measured ones on average, but the eight deeper than 0.1 eV were 0.3 off and the worst 1.2."}, "notes": ["Charges from +1 to −1 were calculated, in a supercell of 112 atoms whose images lie 11.9 Å apart. There, at one mean-value k-point, away from Γ, VASP relaxed eleven defect structures with PBEsol, and then, with r²SCAN, the best at each charge that the defect held. A relaxation stops, often at its first step in the second functional, once it is predicted to gain under 4 meV more in the first or 8 meV in the second, and that gain is counted. One that runs out of steps may have up to 50 meV left. The size correction (after Kumagai and Oba) uses a static permittivity of 20 to 27 by axis. Of two sites it is on the one that is lowest at a charge of +1, by 0.05 eV in PBEsol. Its other charges were started only there, and on another site its levels may differ.", "Only the nearest neighbours are listed, so longer bonds may be left out.", "In such a compound of Ti, HSE06's gap may be too wide as well as too narrow, and the levels' depths err with it.", "The remaining notes are on the crystal's structure and ground state.", "The gap in r²SCAN is typically 20 to 30% too narrow, by our tests."], "caution": "Some of these results are doubtful; see the notes after them.", "structure": {"cell": {"a": 5.999, "c": 8.38}, "sites": [["Zn", "4a", 0, 0.2432, 0], ["Zn", "4c", 0.2534, 0.2534, 0.625], ["Ti", "4b", 0.5, 0.2376, 0], ["O", "8d", 0.0244, 0.2646, 0.2503], ["O", "8d", 0.265, 0.4844, 0.0168]], "relaxed_in": "r²SCAN", "starting_structure": "a measured one from the Crystallography Open Database"}, "values": {"host_band_gap_eV": 4.16, "stable_charges": [1, 0], "further_charges_may_be_stable": true, "transition_levels": [{"charges": "+1/0", "above_valence_band_eV": 3.59, "below_conduction_band_eV": 0.57}]}, "ground_state": {"method": "r²SCAN", "program": "our DFT code", "energy_above_hull_meV_per_atom": 13, "magnetic_order": "none"}, "notes_on_the_results": {"notes": ["VASP then ran HSE06 on two of the defect's structures and on the perfect cell, with the atoms held. Those are the states that were stable in r²SCAN or might become so, and the hybrid hasn't tested any other charge. The valence-band top is the perfect cell's highest level, moved by r²SCAN's step from its k-point to the true top, and the gap of 4.2 eV is HSE06's by our DFT code.", "As the Fermi level rises through the gap, the defect's charge goes from +1 to 0. (+1/0) lies 3.59 eV above the valence-band top and 0.57 eV below the conduction-band bottom. No negative state was found to be stable in the gap (but no starting structure put a second electron into the first one's distortion).", "Counting from the valence-band top, the study from r²SCAN's energies, in the same gap, has (+1/0) at 3.54 eV. That study's energy at a charge of 0 isn't plain r²SCAN's, whose self-interaction tends to spread a carrier. The trapped electron's energy is taken from its orbital, as calculated in the same structure without that carrier.", "At a charge of +1, it has 3 Zn at 2.08 to 2.26 Å and 1 Ti at 2.16 Å, where O had 1 Ti at 1.91 Å and 3 Zn at 1.97 to 2.11 Å. At a charge of 0, with one unpaired electron and 68% of the atoms' spin on one Ti, it has 3 Zn at 2.08 to 2.26 Å and 1 Ti at 2.16 Å, where O had 1 Ti at 1.91 Å and 3 Zn at 1.97 to 2.11 Å.", "With self-interaction taken out, the study in r²SCAN traps an electron 0.62 eV from the conduction-band bottom, at a charge of 0. Methods can differ by half an eV or more on such a carrier, even on one structure.", "At a charge of −1 the extra electrons spread widely from each of the search's usual starting structures that settled in PBEsol, whose conduction band lies too low. So four distorted starting structures were relaxed again at a k-point where that band lies 0.16 eV higher. None gave a settled structure with those electrons localised in the gap. A DX centre isn't ruled out."]}, "run_times": {"this_property": ["Our DFT code, r²SCAN single point (28 atoms, 36 k-points): 11 s on 4 vCPUs (AMD EPYC 9R45).", "Our DFT code, HSE06 single point with band energies (28 atoms, 32 k-points, bands at 3 k-points): 2.1 min on 16 vCPUs (AMD EPYC).", "Our DFT code, r²SCAN single point with band energies (28 atoms, 64 k-points, bands at 4 k-points): 30 s on 4 vCPUs (AMD EPYC).", "Our DFT code, r²SCAN DFPT Γ-point phonons, permittivity and Born charges with their ground state (28 atoms, 64 k-points, further k-points of its own for the field's response): 11 min on 4 vCPUs (Intel Xeon Platinum 8259CL).", "pydefect, finite-size charge corrections, 14 runs: 2 to 3 s each on 4 vCPUs, summing to 31 s.", "Its runs, timed or not, include those on the perfect crystal, and the semilocal search for the defect's structures."]}}